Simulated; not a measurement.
{"formula": "CsLiSO4", "space_group": "Pnma", "property": "the elastic constants, and the bulk, shear and Young's moduli", "method": {"name": "small strains, starting from the crystal as relaxed in LDA", "program": "our DFT code", "run_in": "LDA", "as_run": ["Our DFT code strained the relaxed crystal, in LDA."], "in_general": "The cell is strained slightly along each independent direction, its atoms are relaxed, and the elastic constants are read from the stresses, in the ground state's own method and magnetic order. The moduli are Hill's means for a dense polycrystal at 0 K. They say how a perfect crystal gives at first, and nothing of when it yields or breaks. Our DFT code, VASP or ABINIT gives the forces and stresses, and our own scripts fit the constants to them. Outside our DFT code they also relax the atoms, and they correct VASP's stress for its cutoff."}, "notes": ["Our DFT code strained the relaxed crystal, in LDA."], "caution": "Some of these results are doubtful; see the notes after them.", "structure": {"cell": {"a": 8.323, "b": 5.34, "c": 9.402}, "sites": [["Cs", "4c", 0.0044, 0.25, 0.2207], ["Li", "4c", 0.317, 0.25, 0.9173], ["S", "4c", 0.2147, 0.25, 0.5773], ["O", "4c", 0.0384, 0.25, 0.5718], ["O", "4c", 0.2692, 0.25, 0.7264], ["O", "8d", 0.2212, 0.525, 0.0049]], "relaxed_in": "LDA", "starting_structure": "a measured one from the Crystallography Open Database"}, "values": {"bulk_modulus_in_GPa": null, "shear_modulus_in_GPa": null, "Young's_modulus_in_GPa": null}, "notes_on_the_results": {"notes": ["Stiffness: a strain of about 1% moves atoms by up to 0.36 Å, too far for the stresses to be taken as linear in it, so there are no reliable elastic constants. The crystal is very soft along that motion, or unstable. Atoms of the site O2 move furthest, one of them roughly along b, under the strain ε₁ = +1%, ε₄ = +1.5% (x along a and y in the plane of a and b).", "A linear fit to the stresses all the same gives, in GPa, C₁₁ = 31.2, C₁₂ = 20.8, C₁₃ = 27.3, C₂₂ = 74.9, C₂₃ = 36.3, C₃₃ = 84.5, C₄₄ = 7.9, C₅₅ = 13.1, C₆₆ = 11.3 (atoms relaxed under strains of about 1%, x along a and y in the plane of a and b). Hill's mean of those gives a bulk modulus of 34.7 GPa and a shear modulus of 12.5 GPa. These numbers may be far off, and don't count as results."]}, "run_times": {"this_calculation": ["Our DFT code, LDA relaxation in a fixed cell for the elastic constants, 6 runs (28 atoms, 54 k-points): from 29 s (9 steps) to 93 s (21 steps) on 16 vCPUs, summing to 6.0 min."]}}